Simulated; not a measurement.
{"formula": "Ce2HS2F", "space_group": "P-6m2", "property": "relaxed structure and formation energy", "method": {"name": "r²SCAN", "program": "dft", "known_error": "On compounds other than oxides and halides in our tests, it missed measured formation enthalpies by 0.06 eV per atom and volumes by 1.6% on average. Its competing phases and elements may have used any of our builds. Put on one zero, their energies agreed within 0.13 meV per atom in nine of ten, but about one magnetic run in fifty ended in another state."}, "notes": ["A learned potential took the relaxation's first steps, and DFT finished it. No distortion of lower symmetry was looked for, except any that an order of spins or orbitals brings, so the crystal may be unstable against one.", "The hull is built from a list of measured and predicted phases of these elements, in the same method. Most of those were relaxed by a learned potential and then loosely by DFT, which in a few left the potential's cell as it was.", "A label such as Ce1 counts that element's sites, in the structure's order.", "The formation energy is relative to fcc Ce, H₂ molecules, orthorhombic S₈ and F₂ molecules.", "Our list of phases has no other structure of this formula, so none was compared.", "r²SCAN leaves the 4f electron of trivalent Ce at the Fermi level, which can make an insulator a metal. A partly filled 4f shell has several states in r²SCAN, and a calculation can end in one that is up to 0.1 eV per atom above the lowest.", "Beside the open 4f shell of trivalent Ce, Eu or Yb, the gap in r²SCAN usually opens at the 4f levels, and was 4 to 8 times too narrow in our tests on five oxides.", "r²SCAN can choose the wrong magnetic order, or give one to a crystal that really has none.", "The moment on Ce is the spin alone, without the orbital moment, which opposes the spin and is usually larger."], "caution": "Some of these results are doubtful; see the notes after them.", "values": {"formation_energy_eV_per_atom": -2.531, "energy_above_hull_meV_per_atom": 32, "cohesive_energy_eV_per_atom": 5.38, "band_gap_eV": 0.33, "gap_is_direct": false, "least_direct_gap_eV": 0.34, "density_g_per_cm3": 5.51, "volume_Å3_per_atom": 18.31, "magnetic_order": "ferromagnetic", "kind_of_order_is_decided_in_this_method": false, "net_moment_μB_per_formula_unit": 2.0, "dimensions_of_bonding": 3, "is_polar": false, "nearest_neighbours_Å": {"Ce–F": 2.35, "Ce–H": 2.35, "Ce–S": 3.0}, "neighbours": {"Ce1": "3 F at 2.35 Å and 6 S at 3.06 Å", "Ce2": "3 H at 2.35 Å and 6 S at 3.00 Å", "H": "3 Ce at 2.35 Å", "S": "6 Ce (3 at 3.00 and 3 at 3.06 Å)", "F": "3 Ce at 2.35 Å"}, "lowest_mixture_of_other_formulas": [{"formula": "CeSF", "space_group": "P4/nmm", "share_of_atoms": 0.5, "formation_energy_eV_per_atom": -3.359, "structure_is_from": "the Materials Project"}, {"formula": "CeHS", "space_group": "P6_3/mmc", "share_of_atoms": 0.5, "formation_energy_eV_per_atom": -1.766, "structure_is_by_analogy": true}], "energy_above_that_mixture_meV_per_atom": 32}, "structure": {"cell": {"a": 4.073, "c": 7.648}, "sites": [["Ce", "1a", 0, 0, 0], ["Ce", "1d", "1/3", "2/3", 0.5], ["H", "1b", 0, 0, 0.5], ["S", "2i", "2/3", "1/3", 0.2559], ["F", "1c", "1/3", "2/3", 0]], "relaxed_in": "r²SCAN", "before_relaxation": {"source": "a calculated one from the Open Quantum Materials Database", "space_group": "P-6m2", "cell": {"a": 4.097, "c": 7.66}, "sites": [["Ce", "1a", 0, 0, 0], ["Ce", "1d", "1/3", "2/3", 0.5], ["H", "1b", 0, 0, 0.5], ["S", "2i", "2/3", "1/3", 0.255], ["F", "1c", "1/3", "2/3", 0]]}}, "notes_on_the_results": {"notes": ["Through its 6 S and 3 F, Ce1 shares faces with 6 Ce, edges with 6 Ce, and corners with 6 Ce. Through its 3 H and 6 S, Ce2 shares faces with 6 Ce, edges with 6 Ce, and corners with 6 Ce.", "The magnetic order is undecided, since an order that lay near or below parallel spins in rougher runs has no final run on this structure.", "A distortion to a lower symmetry strains the crystal by up to 0.2% and shifts atoms by up to 0.03 Å, which is averaged out in the structure that is given.", "The band gap is indirect, from a point near k = (0.21, 0.21, 0.5) to Γ. Both edges of the gap belong to the majority spin. The least direct gap within one spin lies at Γ. Here k is in the reciprocal axes of the conventional cell."]}, "run_times": {"relaxation_and_ground_state": ["The learned potential PET-MAD, first guess at the structure, which DFT may not use (6 atoms): 9 s on 4 vCPUs (AMD EPYC).", "r²SCAN single point, 7 runs (6 atoms, spin-polarised): from 40 s (108 k-points) to 5.3 min (384 k-points) on 4 vCPUs (Intel Xeon), summing to 15 min.", "r²SCAN single point, 12 runs (spin-polarised): from 49 s (12 atoms, 250 k-points, light settings) to 10 min (24 atoms, 180 k-points, light settings) on 16 vCPUs, summing to 34 min.", "r²SCAN relaxation (6 atoms, 405 k-points, spin-polarised, 6 steps): 2.6 min on 4 vCPUs (Intel Xeon).", "r²SCAN relaxation, 2 runs (12 atoms, spin-polarised): 2.6 min (80 k-points, 6 steps) and 7.0 min (384 k-points, 4 steps) on 16 vCPUs (Intel Xeon).", "r²SCAN single point (6 atoms, 500 k-points, light settings): 7 s on 4 vCPUs (Intel Xeon).", "r²SCAN single point with band energies (6 atoms, 384 k-points, bands at 310 k-points, spin-polarised): 56 s on 16 vCPUs (AMD EPYC).", "r²SCAN single point with band energies (6 atoms, 384 k-points, bands at 13 k-points, spin-polarised): 5.7 min on 4 vCPUs (Intel Xeon).", "Together these used 13 vCPU-hours."]}}